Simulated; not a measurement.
{"formula": "NaUICl4", "space_group": "C2/m", "property": "effective masses", "method": {"name": "r²SCAN+U without spin–orbit coupling or phonons, as the bare bands' conductivity masses, averaged over each edge's carriers at 300 K", "program": "The DFT code and BoltzTraP2 26.3.1"}, "notes": ["A carrier's mass is the harmonic mean over directions.", "The distance to the next band is the least at one k-point, among the states within 0.1 eV of the edge.", "A density-of-states mass is that of one band with both spins which would hold as many carriers.", "The moments are held in their order, which a real crystal may have lost at 300 K. Another order, even of nearly the same energy, can halve or double a heavy mass.", "Values are capped at 50 mₑ. A heavier mass is only rough, and the interpolation's noise can make it far too light.", "These masses can depend strongly on the U, and with the same U two codes differed by a quarter in one of our tests. Real carriers in such a crystal may hop as small polarons, which are left out.", "In reality an actinide's 5f bands are much changed by spin–orbit coupling and by correlation, which are left out, so the figures for any edge that is made of them are only a rough guide.", "Coordinates of k are in the reciprocal axes of the conventional cell.", "The remaining notes are on the crystal's structure and ground state.", "The ground state's moments on uranium are the spins alone, without the orbital moments that spin–orbit coupling brings. The real moments on uranium, and their order, may be quite different, or they may vanish.", "In our tests on UO₂, CeO₂ and CeF₃, the gap in r²SCAN+U was about 1 to 3 eV too narrow (against the measured gaps in Chen and Kaltsoyannis, J. Phys. Chem. C 126, 11426, 2022; Lukens et al., Chemical Science, 2023; and Itoh et al., Journal of Luminescence, 2009).", "With spin–orbit coupling a gap in r²SCAN+U is usually too narrow, so it needn't be nearer the real one than the gap without.", "r²SCAN+U can choose the wrong magnetic order, or give one to a crystal that really has none."], "caution": "Some of these results are doubtful; see the notes after them.", "structure": {"cell": {"a": 12.271, "b": 8.935, "c": 10.554, "beta": 112.84}, "sites": [["Na", "4i", 0.113, 0, 0.3914], ["U", "4i", 0.3626, 0, 0.779], ["I", "4i", 0.3593, 0, 0.0722], ["Cl", "4i", 0.128, 0, 0.6639], ["Cl", "4i", 0.3606, 0, 0.5343], ["Cl", "8j", 0.1272, 0.2117, 0.2111]], "relaxed_in": "r²SCAN+U (U = 1 eV on uranium)", "starting_structure": "a calculated one from the Alexandria database"}, "values": {"electron_mass_mₑ": "over 50", "electron_masses_by_direction_mₑ": {"along b": "over 50", "at 18° from c": "over 50", "at 18° from the normal to the bc plane": "over 50"}, "electron_density_of_states_mass_mₑ": 13, "effective_density_of_conduction_states_at_300_K_per_cm3": 1.2e+21, "conduction_bottom_at": "zone-boundary point k = (1, 0, 0)", "distance_to_the_next_conduction_band_of_its_spin_eV": 0.0, "distance_to_the_conduction_bottom_of_the_other_spin_eV": 0.99, "hole_mass_mₑ": 45, "hole_masses_by_direction_mₑ": {"at 18° from the normal to the bc plane": 20, "along b": "over 50", "at 18° from c": "over 50"}, "hole_density_of_states_mass_mₑ": 13, "effective_density_of_valence_states_at_300_K_per_cm3": 1.1e+21, "valence_top_at": "near k = (0, 0.63, 0)", "distance_to_the_next_valence_band_of_its_spin_eV": 0.01, "distance_to_the_valence_top_of_the_other_spin_eV": 0.55}, "ground_state": {"method": "r²SCAN+U", "program": "dft", "energy_above_hull_meV_per_atom": 41, "magnetic_order": "ferromagnetic", "kind_of_order_is_decided_in_this_method": false}, "notes_on_the_results": {"notes": ["Electrons, whose edge lies at the zone-boundary point k = (1, 0, 0): 65 mₑ along b, 72 at 18° from c and 320 at 18° from the normal to the bc plane, with a harmonic mean of 93. Their density-of-states mass, that of one band with both spins which would hold as many carriers as all their valleys do, is 13.3 mₑ. At the edge's own wavevector, the next band of its spin lies 0.06 eV higher. Among the states within 0.1 eV of the edge, that vertical distance falls to zero. The other spin's edge lies about 0.99 eV higher.", "Holes, whose edge lies at a point near k = (0, 0.63, 0): 20.3 mₑ at 18° from the normal to the bc plane, 110 along b and 130 at 18° from c, with a harmonic mean of 45.4. Their density-of-states mass, that of one band with both spins which would hold as many carriers as all their valleys do, is 12.6 mₑ. At the edge's own wavevector, the next band of its spin lies 0.05 eV lower. Among the states within 0.1 eV of the edge, that vertical distance falls to about 0.01 eV. The other spin's edge lies about 0.55 eV lower.", "The gap of these bands, 1.70 eV, is well under HSE06's, 3.00, so their edges may be other states than the real ones, or have other shapes.", "The remaining notes are on the crystal's structure and ground state.", "The magnetic order is undecided, since the lowest states are too close to rank with confidence."], "on_the_method": {"known_error": "We have no test on magnets or on bands as narrow as its electrons' and holes', whose masses depend strongly on the functional and the U, and whose real carriers often hop as small polarons."}}, "run_times": {"this_property": ["r²SCAN+U single point with band energies, 5 runs (14 atoms, 96 k-points, spin-polarised): from 68 s (bands at 1 k-point) to 4.1 min (bands at 320 k-points) on 16 vCPUs (Intel Xeon), summing to 13 min.", "BoltzTraP2, band interpolation and Boltzmann transport (14 atoms, 10 bands, 146 irreducible k-points): 4 s on 4 vCPUs (AMD EPYC).", "Together these used 3.6 vCPU-hours."]}}